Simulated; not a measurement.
{"formula": "YMnInTe3", "space_group": "Cmcm", "property": "altermagnetism and spin splitting", "method": {"name": "r²SCAN+rVV10", "program": "dft", "known_error": "Its classing of a given order agreed with a second analysis for all 137 antiferromagnets in our tests, so it is as sure as the calculated order and structure."}, "notes": ["In the calculated order, spins are opposed in all of the Mn–Mn pairs at 4.35 Å and in none at 5.88 Å. The real crystal's pattern can be another.", "The values leave out spin–orbit coupling.", "The remaining notes are on the crystal's structure and ground state.", "Without a U, the gap in r²SCAN+rVV10 of a compound with moments on an open d shell can be several times too narrow.", "r²SCAN+rVV10 can choose the wrong magnetic order, or give one to a crystal that really has none."], "structure": {"cell": {"a": 4.351, "b": 15.004, "c": 11.546}, "sites": [["Y", "4a", 0, 0, 0], ["Mn", "4c", 0, 0.4632, 0.25], ["In", "4c", 0, 0.7565, 0.25], ["Te", "4c", 0, 0.0748, 0.25], ["Te", "8f", 0, 0.3614, 0.0584]], "relaxed_in": "r²SCAN+rVV10", "starting_structure": "a calculated one from the Open Quantum Materials Database"}, "values": {"is_altermagnet": false, "largest_spin_moment_within_a_sphere_μB": 4.22}, "ground_state": {"method": "r²SCAN+rVV10", "program": "dft", "energy_above_hull_meV_per_atom": 31, "magnetic_order": "antiferromagnetic"}, "notes_on_the_results": {"notes": ["It isn't an altermagnet, since a translation takes one spin's atoms to the other's, which makes the two spins' bands the same at every k-point. None of the orders that were searched is one."]}}